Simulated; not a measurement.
{"formula": "TaV2C", "space_group": "Cmcm", "property": "surface energy and work function", "of": {"face": "(0 1 0)", "termination": "C, with 2 V at 0.76 Å beneath it as cut"}, "method": {"name": "r²SCAN on a slab", "program": "dft", "known_error": "In our r²SCAN tests, work functions were 0.2 eV too low on average and up to 0.7 (37 faces of 16 crystals), and five elements' mean surface energies within 21% of measurement; compounds' are untested."}, "notes": ["The surface stress is rough: in our test on one face of a metal, it went from 0.8 to 1.9 N/m with the mesh and the thickness.", "The cut parts a slightly buckled plane of atoms, and a face that ends in the whole plane can have very different values.", "The cut breaks 18.7 Ta–C (2.44 Å), 18.7 Ta–V (2.97 Å), 18.7 V–C (2.31 Å) and 18.7 V–V (2.39 Å) bonds per nm², for the two new faces together.", "The slab is bare and stoichiometric. A learned potential (PET-OMat) chose its cut and starting positions, from which r²SCAN relaxed it. A reconstruction may have been missed, and no other thickness was tried.", "The values leave out spin–orbit coupling."], "structure": {"cell": {"a": 3.077, "b": 8.836, "c": 6.934}, "sites": [["Ta", "4c", 0, 0.044, 0.25], ["V", "8f", 0, 0.3432, 0.0565], ["C", "4c", 0, 0.7577, 0.25]], "relaxed_in": "r²SCAN", "starting_structure": "a calculated one from the Alexandria database", "slab": {"atoms": 24, "thickness_A": 13.3, "surface_cell": {"a": 3.08, "b": 6.93, "gamma": 90.0}}}, "values": {"surface_energy_J_per_m2": 2.82, "work_function_eV": 4.35, "tensile_surface_stress_averaged_over_directions_N_per_m": 4.9, "outer_atoms_move_out_from_slab_middle_A": {"C": -0.39}}, "ground_state": {"method": "r²SCAN", "program": "dft", "energy_above_hull_meV_per_atom": 56, "magnetic_order": "none"}, "run_times": {"this_property": ["The learned potential PET-OMat, first guess at the structure, which DFT may not use (8 atoms): 11 s on 4 vCPUs (AMD EPYC).", "The learned potential PET-OMat, screening and relaxations of candidate slabs, 3 runs (at most 112 atoms): from 25 s (1 face) to 3.6 min (13 faces) on 16 vCPUs, summing to 4.8 min.", "r²SCAN relaxation in a fixed cell (24 atoms, 72 k-points, cell with vacuum, 5 steps): 40 s on 4 vCPUs (AMD EPYC 9R05).", "r²SCAN single point, 3 runs: from 59 s (8 atoms, 2,160 k-points) to 2.1 min (24 atoms, 144 k-points, cell with vacuum) on 4 vCPUs, summing to 4.5 min.", "r²SCAN relaxation in a fixed cell, 2 runs (cell with vacuum): 31 s (16 atoms, 144 k-points, 6 steps) and 44 s (56 atoms, 30 k-points, 5 steps) on 16 vCPUs (AMD EPYC).", "r²SCAN single point, 3 runs: from 15 s (8 atoms, 3,240 k-points) to 1.8 min (16 atoms, 324 k-points, cell with vacuum) on 16 vCPUs, summing to 2.7 min.", "Together these used 2.7 vCPU-hours.", "These runs were for 3 cuts of its faces together."]}}